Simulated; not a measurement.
{"formula": "Na4Al3Si3O12I", "space_group": "P-43n", "property": "relaxed structure and formation energy", "method": {"name": "r²SCAN", "program": "dft", "known_error": "On oxides and halides in our tests, it missed measured formation enthalpies by 0.07 eV per atom and volumes by 1% on average. Its competing phases and elements may have used one too. Put on one zero, their energies agreed within 0.13 meV per atom in nine of ten, but about one magnetic run in fifty ended in another state."}, "notes": ["A learned potential took the relaxation's first steps, and DFT finished it. No distortion of lower symmetry was looked for, except any that an order of spins or orbitals brings, so the crystal may be unstable against one.", "The values with spin–orbit coupling rest on a further run, with no atom moved. All the others leave it out.", "The hull is built from a list of measured and predicted phases of these elements, in the same method. Most of those were relaxed by a learned potential and then loosely by DFT, which in a few left the potential's cell as it was.", "Our list of phases has no other structure of this formula, so none was compared.", "The gap in r²SCAN is typically 20 to 30% too narrow, by our tests.", "With spin–orbit coupling a gap in r²SCAN is usually too narrow, so it needn't be nearer the real one than the gap without."], "caution": "Some of these results are doubtful; see the notes after them.", "values": {"formation_energy_eV_per_atom": -2.874, "energy_above_hull_meV_per_atom": 0, "cohesive_energy_eV_per_atom": 5.68, "band_gap_eV": 4.84, "gap_is_direct": true, "least_direct_gap_eV": 4.84, "density_g_per_cm3": 2.62, "volume_Å3_per_atom": 15.87, "magnetic_order": "none", "formation_energy_with_spin_orbit_eV_per_atom": -2.873, "band_gap_with_spin_orbit_eV": 4.58, "least_direct_gap_with_spin_orbit_eV": 4.58, "dimensions_of_bonding": 3, "is_polar": false, "nearest_neighbours_Å": {"Si–O": 1.62, "Al–O": 1.74, "Na–O": 2.34, "Na–I": 3.1}, "neighbours": {"Na": "6 O (3 at 2.34 and 3 at 3.00 Å) and 1 I at 3.10 Å", "Al": "4 O at 1.74 Å [AlO₄ tetrahedron]", "Si": "4 O at 1.62 Å [SiO₄ tetrahedron, angles 107 to 114°]", "O": "1 Si at 1.62 Å, 1 Al at 1.74 Å (Si–O–Al 142°) and 2 Na at 2.34 and 3.00 Å", "I": "4 Na at 3.10 Å"}, "shortest_distances_of_other_pairs_Å": {"Al–Si": 3.18, "Na–Al": 3.28, "Na–Si": 3.28}, "lowest_mixture_of_other_formulas": [{"formula": "NaAlSiO4", "space_group": "Pca2_1", "share_of_atoms": 0.913, "formation_energy_eV_per_atom": -2.976, "structure_is_from": "the Materials Project"}, {"formula": "NaI", "space_group": "Fm-3m", "share_of_atoms": 0.087, "formation_energy_eV_per_atom": -1.484, "structure_is_from": "the Materials Project"}], "energy_above_that_mixture_meV_per_atom": -27}, "measured": ["Measured at 293 K: a = 9.032 Å (European Journal of Solid State and Inorganic Chemistry 26, 619, 1989; COD 4030257). The relaxed volume is 0.9% smaller. In the measured cell, the relaxed fractional coordinates put every atom within 0.07 Å of its measured place. One Al atom's 4 nearest O in the measured crystal lie at a mean of 1.69 Å, and in the relaxed one the same atoms lie at a mean of 1.74 Å. Either the calculation or the measurement may be at fault, since published coordinates are often much less sure than the cell.", "Measured: volume 16.02 Å³/atom (293 K, diffraction)."], "structure": {"cell": {"a": 9.005}, "sites": [["Na", "8e", 0.199, 0.199, 0.199], ["Al", "6c", 0.25, 0.5, 0], ["Si", "6d", 0.25, 0, 0.5], ["O", "24i", 0.0522, 0.3584, 0.6514], ["I", "2a", 0, 0, 0]], "relaxed_in": "r²SCAN", "before_relaxation": {"source": "a measured one from the Crystallography Open Database", "space_group": "P-43n", "cell": {"a": 9.032}, "sites": [["Na", "8e", 0.2014, 0.2014, 0.2014], ["Al", "6c", 0.25, 0.5, 0], ["Si", "6d", 0.25, 0, 0.5], ["O", "24i", 0.0474, 0.3541, 0.6477], ["I", "2a", 0, 0, 0]]}}, "notes_on_the_results": {"notes": ["Through its 6 O and 1 I, Na shares edges with 3 Al and 3 Si, and corners with 9 Na. Through its 4 O, Al shares edges with 4 Na, and corners with 4 Si. Through its 4 O, Si shares edges with 4 Na, and corners with 4 Al.", "The formation energy is relative to bcc Na, fcc Al, diamond Si, O₂ molecules and solid I₂.", "The relaxed crystal is itself among the listed phases, one from the Materials Project, and the Materials Project or the COD lists a sample in its space group.", "No moments survive from a start with parallel spins.", "The band gap is direct, at Γ.", "Its band edges weren't searched for again with spin–orbit coupling, so its gap with that may be too wide."]}, "run_times": {"relaxation_and_ground_state": ["The learned potential PET-MAD, first guess at the structure, which DFT may not use (46 atoms): 17 s on 4 vCPUs (AMD EPYC).", "r²SCAN single point, 2 runs (46 atoms): 18 s (54 k-points) and 21 s (3×3×3 k-mesh, spin-polarised) on 16 vCPUs (AMD EPYC).", "r²SCAN single point (46 atoms, 3×3×3 k-mesh): 28 s on 4 vCPUs (AMD EPYC).", "r²SCAN relaxation (46 atoms, 3×3×3 k-mesh, 6 steps): 23 s on 16 vCPUs (AMD EPYC).", "r²SCAN single point with band energies, 2 runs (46 atoms, 3×3×3 k-mesh): 15 s (bands at 3 k-points) and 28 s (bands at 26 k-points) on 16 vCPUs (AMD EPYC).", "r²SCAN+SOC single point with band energies (46 atoms, 3×3×3 k-mesh, bands at 8 k-points): 41 s on 16 vCPUs (AMD EPYC).", "Together these used 42 vCPU-minutes."]}}